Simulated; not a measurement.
{"formula": "LaTcO4Br", "space_group": "C2/m", "property": "magnetic ground state among collinear orders", "method": {"name": "r²SCAN", "program": "dft", "known_error": "On insulators without a U in our tests, it told rightly whether a magnet has a net moment or is an antiferromagnet in 124 of 135, missed measured ordered moments by 0.4 μB on average, and gave an order to 9 of 22 that really have none. Its competing phases and elements may have used any of our builds. Put on one zero, their energies agreed within 0.13 meV per atom in nine of ten, but about one magnetic run in fifty ended in another state."}, "notes": ["The moments are spins alone, and a site's is that within a sphere whose radius is about 0.4 of its atom's shortest bond. That holds only a third to three quarters of a 4d or 5d ion's spin.", "A label such as O3 counts that element's sites, in the structure's order."], "caution": "Some of these results are doubtful; see the notes after them.", "values": {"magnetic_order": "antiferromagnetic", "kind_of_order_is_decided_in_this_method": false, "net_moment_μB_per_formula_unit": 0.0, "site_moments_μB": {"Tc": [0.4, -0.4], "O3": [0.09, -0.09]}, "list_of_orders": [{"order": "the ground state's order (spins opposed in none of the Tc–Tc pairs at 4.27 Å, all at 4.73 Å and all at 5.17 Å)", "energy_meV_per_magnetic_atom": -0.6}, {"order": "parallel spins", "energy_meV_per_magnetic_atom": 0}, {"order": "spins opposed in none of the Tc–Tc pairs at 4.27 Å, all at 4.73 Å and half at 5.17 Å", "energy_meV_per_magnetic_atom": 0.2}, {"order": "spins opposed in all of the Tc–Tc pairs at 4.27 Å, all at 4.73 Å and none at 5.17 Å", "energy_meV_per_magnetic_atom": 0.2}]}, "structure": {"cell": {"a": 10.866, "b": 7.383, "c": 7.1, "beta": 103.26}, "sites": [["La", "4i", 0.2276, 0, 0.1171], ["Tc", "4i", 0.3693, 0, 0.7246], ["O", "4i", 0.2885, 0, 0.4853], ["O", "4i", 0.468, 0, 0.2201], ["O", "8j", 0.1884, 0.3232, 0.1407], ["Br", "4i", 0.0193, 0, 0.7525]], "relaxed_in": "r²SCAN", "starting_structure": "a calculated one from the Alexandria database"}, "ground_state": {"method": "r²SCAN", "program": "dft", "energy_above_hull_meV_per_atom": 25}, "notes_on_the_results": {"notes": ["By their coarse meshes of k-points, the list's energies can be several meV off.", "The magnetic order is undecided, since the lowest states are too close to rank with confidence. One of them has a net moment of 1.0 μB per formula unit, and the values are for another. Spins are parallel out to 4.27 Å, and opposed in all of the Tc–Tc pairs at 4.73 Å and in all at 5.17 Å. The spins form (001) layers 3.1 to 3.8 Å apart, two up and two down.", "This is the lowest state found from 13 collinear starts. The list's distances and energies, per Tc, are from rougher runs with fewer k-points, on the structure relaxed from parallel spins. With the full k-points, and relaxed only where that promised a gain, this state lies 0.6 meV per Tc below parallel spins. Relaxing this order promised next to no gain, so its structure is the one to which the parallel start relaxed. The gap depends on the order: in r²SCAN and on the same k-points, another state, with a net moment of 1.0 μB per formula unit, has a gap that is 0.16 eV narrower. The list leaves out further states, from +0.5 up.", "Without a U, the gap in r²SCAN of a compound with moments on an open d shell can be several times too narrow."]}}